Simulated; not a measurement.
{"series": "Mg on Al in GaAlAs₂", "what_changes": "the dopant's concentration, and with it the shape of its ordered array", "about": "These values are gathered from the members' own records, and the series may have further members that aren't given here. A pair of members is compared in the methods that have both. The methods disagree on it if two put it in opposite orders, each by more than any stated margin, and it's otherwise too close to tell if one is within that margin. Signs are counted likewise. A percentage is null where the mean size is within the margin. Agreement between methods doesn't show that they're right.", "quantities": [{"quantity": "free electrons for each dopant, with holes negative", "methods_and_checks": ["Plane-wave PAW calculations in VASP 6.6.1 (our patched build) of ordered supercells with the undoped lattice, on r²SCAN's structures (with rVV10 in a layered host), with no spin–orbit coupling. Our own script unfolds their bands onto the host's."], "members": [{"member": "3.12% of the Al sites (3.4×10²⁰ cm⁻³)", "r²SCAN": -1.0, "TASK": -1.0, "LAK": -1.0}, {"member": "6.25% of the Al sites (6.8×10²⁰ cm⁻³)", "HSE06": -1.0, "r²SCAN": -1.0, "TASK": -1.0, "LAK": -1.0}, {"member": "12.5% of the Al sites (1.4×10²¹ cm⁻³)", "HSE06": -1.0, "r²SCAN": -1.0, "TASK": -1.0, "LAK": -1.0}], "agreement": {"margin": 0.15, "all methods": {"on_each_member's_sign": {"agree": 3, "disagree": 0}, "on_each_pair's_order": {"agree": 0, "disagree": 0, "too_close_to_tell": 3}}, "TASK against r²SCAN": {"on_each_member's_sign": {"agree": 3, "disagree": 0}, "on_each_pair's_order": {"agree": 0, "disagree": 0, "too_close_to_tell": 3}, "mean_difference": 0.0, "mean_absolute_difference_as_percent_of_the_mean_size": 0.0, "mean_absolute_difference_in_changes_between_members_as_percent_of_their_mean_size": null}, "LAK against r²SCAN": {"on_each_member's_sign": {"agree": 3, "disagree": 0}, "on_each_pair's_order": {"agree": 0, "disagree": 0, "too_close_to_tell": 3}, "mean_difference": 0.0, "mean_absolute_difference_as_percent_of_the_mean_size": 0.0, "mean_absolute_difference_in_changes_between_members_as_percent_of_their_mean_size": null}, "HSE06 against r²SCAN": {"on_each_member's_sign": {"agree": 2, "disagree": 0}, "on_each_pair's_order": {"agree": 0, "disagree": 0, "too_close_to_tell": 1}, "mean_difference": 0.0, "mean_absolute_difference_as_percent_of_the_mean_size": 0.0, "mean_absolute_difference_in_changes_between_members_as_percent_of_their_mean_size": null}}}, {"quantity": "the change in the gap between the host's band edges, at the undoped lattice, in eV", "methods_and_checks": ["Plane-wave PAW calculations in VASP 6.6.1 (our patched build) of ordered supercells with the undoped lattice, on r²SCAN's structures (with rVV10 in a layered host), with no spin–orbit coupling. Our own script unfolds their bands onto the host's. None of these functionals has the carriers' dynamical screening, which narrows a real doped crystal's gap, and only the hybrid has part of their exchange. The gap's narrowing by carriers missed our check: for Si in β-Ga₂O₃ and Zn in GaAs, HSE06 gave only about 12% of that inferred from measurements, and the meta-GGAs about 5%. For 11 isovalent dopants in tetrahedral hosts and In₂O₃, HSE06's change of gap, with the lattice free, always had the measured sign, and a median error of 0.02 eV, or 18% (15 to 34% in the meta-GGAs). It missed our check on the differences between one host's dopants. The array's shape matters. For 147 dopants in two shapes of cell, scaled to one concentration, r²SCAN's change of gap differed by a median of 0.012 eV (28% of it), and for one in ten by over 0.04 eV, or more than its own size. The edges are the host's own, at Γ and at R, and each is the mean of any states that the dopant splits, at one k-point of the cell. Its own states, a split-off one or another valley may lie further into the gap."], "members": [{"member": "3.12% of the Al sites (3.4×10²⁰ cm⁻³)", "r²SCAN": -0.03, "TASK": -0.028, "LAK": -0.033}, {"member": "6.25% of the Al sites (6.8×10²⁰ cm⁻³)", "HSE06": -0.056, "r²SCAN": -0.028, "TASK": -0.027, "LAK": -0.034}, {"member": "12.5% of the Al sites (1.4×10²¹ cm⁻³)", "HSE06": -0.058, "r²SCAN": -0.037, "TASK": -0.034, "LAK": -0.047}], "agreement": {"margin": 0.01, "all methods": {"on_each_member's_sign": {"agree": 3, "disagree": 0}, "on_each_pair's_order": {"agree": 0, "disagree": 0, "too_close_to_tell": 3}}, "TASK against r²SCAN": {"on_each_member's_sign": {"agree": 3, "disagree": 0}, "on_each_pair's_order": {"agree": 0, "disagree": 0, "too_close_to_tell": 3}, "mean_difference": 0.002, "mean_absolute_difference_as_percent_of_the_mean_size": 6.3, "mean_absolute_difference_in_changes_between_members_as_percent_of_their_mean_size": null}, "LAK against r²SCAN": {"on_each_member's_sign": {"agree": 3, "disagree": 0}, "on_each_pair's_order": {"agree": 0, "disagree": 0, "too_close_to_tell": 3}, "mean_difference": -0.00633, "mean_absolute_difference_as_percent_of_the_mean_size": 20.0, "mean_absolute_difference_in_changes_between_members_as_percent_of_their_mean_size": null}, "HSE06 against r²SCAN": {"on_each_member's_sign": {"agree": 2, "disagree": 0}, "on_each_pair's_order": {"agree": 0, "disagree": 0, "too_close_to_tell": 1}, "mean_difference": -0.0245, "mean_absolute_difference_as_percent_of_the_mean_size": 75.4, "mean_absolute_difference_in_changes_between_members_as_percent_of_their_mean_size": null}}}, {"quantity": "the change in the gap once the lattice is free, in eV", "methods_and_checks": ["Plane-wave PAW calculations in VASP 6.6.1 (our patched build) of ordered supercells with the undoped lattice, on r²SCAN's structures (with rVV10 in a layered host), with no spin–orbit coupling. Our own script unfolds their bands onto the host's. None of these functionals has the carriers' dynamical screening, which narrows a real doped crystal's gap, and only the hybrid has part of their exchange. The gap's narrowing by carriers missed our check: for Si in β-Ga₂O₃ and Zn in GaAs, HSE06 gave only about 12% of that inferred from measurements, and the meta-GGAs about 5%. For 11 isovalent dopants in tetrahedral hosts and In₂O₃, HSE06's change of gap, with the lattice free, always had the measured sign, and a median error of 0.02 eV, or 18% (15 to 34% in the meta-GGAs). It missed our check on the differences between one host's dopants. The array's shape matters. For 147 dopants in two shapes of cell, scaled to one concentration, r²SCAN's change of gap differed by a median of 0.012 eV (28% of it), and for one in ten by over 0.04 eV, or more than its own size. The edges are the host's own, at Γ and at R, and each is the mean of any states that the dopant splits, at one k-point of the cell. Its own states, a split-off one or another valley may lie further into the gap. To that is added the undoped host's change of gap, in r²SCAN, under the strain that would free the doped cell."], "members": [{"member": "3.12% of the Al sites (3.4×10²⁰ cm⁻³)", "r²SCAN": -0.038, "TASK": -0.037, "LAK": -0.042}, {"member": "6.25% of the Al sites (6.8×10²⁰ cm⁻³)", "HSE06": -0.073, "r²SCAN": -0.045, "TASK": -0.044, "LAK": -0.051}, {"member": "12.5% of the Al sites (1.4×10²¹ cm⁻³)", "HSE06": -0.091, "r²SCAN": -0.07, "TASK": -0.066, "LAK": -0.079}], "agreement": {"margin": 0.01, "all methods": {"on_each_member's_sign": {"agree": 3, "disagree": 0}, "on_each_pair's_order": {"agree": 2, "disagree": 0, "too_close_to_tell": 1}}, "TASK against r²SCAN": {"on_each_member's_sign": {"agree": 3, "disagree": 0}, "on_each_pair's_order": {"agree": 2, "disagree": 0, "too_close_to_tell": 1}, "mean_difference": 0.002, "mean_absolute_difference_as_percent_of_the_mean_size": 3.9, "mean_absolute_difference_in_changes_between_members_as_percent_of_their_mean_size": 9.4}, "LAK against r²SCAN": {"on_each_member's_sign": {"agree": 3, "disagree": 0}, "on_each_pair's_order": {"agree": 2, "disagree": 0, "too_close_to_tell": 1}, "mean_difference": -0.00633, "mean_absolute_difference_as_percent_of_the_mean_size": 12.4, "mean_absolute_difference_in_changes_between_members_as_percent_of_their_mean_size": 15.6}, "HSE06 against r²SCAN": {"on_each_member's_sign": {"agree": 2, "disagree": 0}, "on_each_pair's_order": {"agree": 1, "disagree": 0}, "mean_difference": -0.0245, "mean_absolute_difference_as_percent_of_the_mean_size": 42.6, "mean_absolute_difference_in_changes_between_members_as_percent_of_their_mean_size": 28.0}}}, {"quantity": "the Fermi level's depth into the valence band, in eV", "methods_and_checks": ["Plane-wave PAW calculations in VASP 6.6.1 (our patched build) of ordered supercells with the undoped lattice, on r²SCAN's structures (with rVV10 in a layered host), with no spin–orbit coupling. Our own script unfolds their bands onto the host's. The rise of the absorption edge, or of the Fermi level over the valence edge, missed our check: for 10 donors in oxides and GaN, HSE06's was always above the measured one, by a median of 0.24 eV, or 82%, and the meta-GGAs' by 0.23 to 0.29 eV. It had the right order in 39 of the 41 pairs of one lab's samples that differ by over 0.05 eV. Between two shapes of cell, for 120 donors and acceptors in r²SCAN, the dopant's effect on the Fermi level differed by a median of 0.006 eV (2% of its depth), and for one in ten by over 0.04 eV (9%). Its effect on the mass differed by under 4% of the mass for nine in ten."], "members": [{"member": "3.12% of the Al sites (3.4×10²⁰ cm⁻³)", "r²SCAN": 0.115, "TASK": 0.118, "LAK": 0.113}, {"member": "6.25% of the Al sites (6.8×10²⁰ cm⁻³)", "HSE06": 0.188, "r²SCAN": 0.174, "TASK": 0.18, "LAK": 0.172}, {"member": "12.5% of the Al sites (1.4×10²¹ cm⁻³)", "HSE06": 0.257, "r²SCAN": 0.247, "TASK": 0.252, "LAK": 0.245}], "agreement": {"margin": 0.03, "all methods": {"on_each_member's_sign": {"agree": 3, "disagree": 0}, "on_each_pair's_order": {"agree": 3, "disagree": 0}}, "TASK against r²SCAN": {"on_each_member's_sign": {"agree": 3, "disagree": 0}, "on_each_pair's_order": {"agree": 3, "disagree": 0}, "mean_difference": 0.00467, "mean_absolute_difference_as_percent_of_the_mean_size": 2.6, "mean_absolute_difference_in_changes_between_members_as_percent_of_their_mean_size": 2.3}, "LAK against r²SCAN": {"on_each_member's_sign": {"agree": 3, "disagree": 0}, "on_each_pair's_order": {"agree": 3, "disagree": 0}, "mean_difference": -0.002, "mean_absolute_difference_as_percent_of_the_mean_size": 1.1, "mean_absolute_difference_in_changes_between_members_as_percent_of_their_mean_size": 0.0}, "HSE06 against r²SCAN": {"on_each_member's_sign": {"agree": 2, "disagree": 0}, "on_each_pair's_order": {"agree": 1, "disagree": 0}, "mean_difference": 0.012, "mean_absolute_difference_as_percent_of_the_mean_size": 5.7, "mean_absolute_difference_in_changes_between_members_as_percent_of_their_mean_size": 5.5}}}, {"quantity": "the holes' optical mass, in free electron masses", "methods_and_checks": ["Plane-wave PAW calculations in VASP 6.6.1 (our patched build) of ordered supercells with the undoped lattice, on r²SCAN's structures (with rVV10 in a layered host), with no spin–orbit coupling. Our own script unfolds their bands onto the host's. The masses missed our check against measured plasma energies: for 10 pairs of host and dopant, HSE06's median error was 32%, and the meta-GGAs' 19 to 34%. In HSE06, Mo in In₂O₃ got no mass, and counts as a miss. P in Ge was within 1%, Sn in In₂O₃ about 10% too light, C in GaAs 45% too heavy, and Nb in SrTiO₃ 65% too light. Two labs' masses for Al in ZnO themselves differ by a factor of 1.8. Between two shapes of cell, for 120 donors and acceptors in r²SCAN, the dopant's effect on the Fermi level differed by a median of 0.006 eV (2% of its depth), and for one in ten by over 0.04 eV (9%). Its effect on the mass differed by under 4% of the mass for nine in ten."], "members": [{"member": "3.12% of the Al sites (3.4×10²⁰ cm⁻³)", "r²SCAN": 0.488, "TASK": 0.487, "LAK": 0.508}, {"member": "6.25% of the Al sites (6.8×10²⁰ cm⁻³)", "HSE06": 0.478, "r²SCAN": 0.499, "TASK": 0.496, "LAK": 0.515}, {"member": "12.5% of the Al sites (1.4×10²¹ cm⁻³)", "HSE06": 0.519, "r²SCAN": 0.546, "TASK": 0.542, "LAK": 0.562}], "agreement": {"margin": 0.04, "all methods": {"on_each_member's_sign": {"agree": 3, "disagree": 0}, "on_each_pair's_order": {"agree": 2, "disagree": 0, "too_close_to_tell": 1}}, "TASK against r²SCAN": {"on_each_member's_sign": {"agree": 3, "disagree": 0}, "on_each_pair's_order": {"agree": 2, "disagree": 0, "too_close_to_tell": 1}, "mean_difference": -0.00267, "mean_absolute_difference_as_percent_of_the_mean_size": 0.5, "mean_absolute_difference_in_changes_between_members_as_percent_of_their_mean_size": null}, "LAK against r²SCAN": {"on_each_member's_sign": {"agree": 3, "disagree": 0}, "on_each_pair's_order": {"agree": 2, "disagree": 0, "too_close_to_tell": 1}, "mean_difference": 0.0173, "mean_absolute_difference_as_percent_of_the_mean_size": 3.4, "mean_absolute_difference_in_changes_between_members_as_percent_of_their_mean_size": null}, "HSE06 against r²SCAN": {"on_each_member's_sign": {"agree": 2, "disagree": 0}, "on_each_pair's_order": {"agree": 1, "disagree": 0}, "mean_difference": -0.024, "mean_absolute_difference_as_percent_of_the_mean_size": 4.6, "mean_absolute_difference_in_changes_between_members_as_percent_of_their_mean_size": 12.8}}}, {"quantity": "the holes' optical mass over that of the undoped host's rigid bands with as many, less one, in %", "methods_and_checks": ["Plane-wave PAW calculations in VASP 6.6.1 (our patched build) of ordered supercells with the undoped lattice, on r²SCAN's structures (with rVV10 in a layered host), with no spin–orbit coupling. Our own script unfolds their bands onto the host's. Between two shapes of cell, for 120 donors and acceptors in r²SCAN, the dopant's effect on the Fermi level differed by a median of 0.006 eV (2% of its depth), and for one in ten by over 0.04 eV (9%). Its effect on the mass differed by under 4% of the mass for nine in ten."], "members": [{"member": "3.12% of the Al sites (3.4×10²⁰ cm⁻³)", "r²SCAN": 6.0, "TASK": 7.0, "LAK": 7.0}, {"member": "6.25% of the Al sites (6.8×10²⁰ cm⁻³)", "HSE06": 3.0, "r²SCAN": 4.0, "TASK": 5.0, "LAK": 4.0}, {"member": "12.5% of the Al sites (1.4×10²¹ cm⁻³)", "HSE06": 6.0, "r²SCAN": 8.0, "TASK": 9.0, "LAK": 8.0}], "agreement": {"margin": 8.0, "all methods": {"on_each_member's_sign": {"agree": 0, "disagree": 0, "too_close_to_tell": 3}, "on_each_pair's_order": {"agree": 0, "disagree": 0, "too_close_to_tell": 3}}, "TASK against r²SCAN": {"on_each_member's_sign": {"agree": 0, "disagree": 0, "too_close_to_tell": 3}, "on_each_pair's_order": {"agree": 0, "disagree": 0, "too_close_to_tell": 3}, "mean_difference": 1.0, "mean_absolute_difference_as_percent_of_the_mean_size": null, "mean_absolute_difference_in_changes_between_members_as_percent_of_their_mean_size": null}, "LAK against r²SCAN": {"on_each_member's_sign": {"agree": 0, "disagree": 0, "too_close_to_tell": 3}, "on_each_pair's_order": {"agree": 0, "disagree": 0, "too_close_to_tell": 3}, "mean_difference": 0.333, "mean_absolute_difference_as_percent_of_the_mean_size": null, "mean_absolute_difference_in_changes_between_members_as_percent_of_their_mean_size": null}, "HSE06 against r²SCAN": {"on_each_member's_sign": {"agree": 0, "disagree": 0, "too_close_to_tell": 2}, "on_each_pair's_order": {"agree": 0, "disagree": 0, "too_close_to_tell": 1}, "mean_difference": -1.5, "mean_absolute_difference_as_percent_of_the_mean_size": null, "mean_absolute_difference_in_changes_between_members_as_percent_of_their_mean_size": null}}}, {"quantity": "the lattice's mean linear strain over the dopants' density, in Å³", "methods_and_checks": ["r²SCAN in VASP 6.6.1 (our patched build): the stress of an ordered supercell, relaxed at the undoped lattice, over the host's stiffness. Against measured lattices, for 17 dopants in Si, Ge, diamond, GaAs, GaSb and two oxides, the median error in the strain over the dopants' density was 0.25 Å³, or 9%, with every sign right, which passed our check. In those oxides, Nb's in SrTiO₃ was 1% too large, and Sn's in In₂O₃ 37% too small. It has no layered host."], "members": [{"member": "3.12% of the Al sites (3.4×10²⁰ cm⁻³)", "r²SCAN": 2.33}, {"member": "6.25% of the Al sites (6.8×10²⁰ cm⁻³)", "r²SCAN": 2.31}, {"member": "12.5% of the Al sites (1.4×10²¹ cm⁻³)", "r²SCAN": 2.29}]}]}